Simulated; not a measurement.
{"formula": "C6H4HgN4S2", "space_group": "C2/c", "property": "Bader charges", "method": {"name": "r²SCAN+rVV10, with Bader's analysis of the density", "program": "our DFT code", "known_error": "In our tests on over 100 crystals, our DFT code's and VASP's mean charges of an element differed by 0.01 e in the median, and by about 0.3 e at most, in perchlorates, where our DFT code's match a calculation with all the electrons."}, "notes": ["Sites are numbered by element in the order of the structure's list, and are given only where an element's atoms differ by 0.05 e or more.", "A Bader charge is not an oxidation state: in a salt it's usually smaller, and in an alloy it also counts how the atoms share the space.", "Our own script averages the atoms' charges, and gives any maximum of the density on a bond between two like atoms of a non-metal or metalloid to those atoms.", "The values leave out spin–orbit coupling.", "The remaining notes are on the crystal's structure and ground state.", "The gap in r²SCAN+rVV10 is typically 20 to 30% too narrow, by our tests."], "structure": {"cell": {"a": 11.881, "b": 7.935, "c": 10.91, "beta": 118.9}, "sites": [["Hg", "4e", 0, 0.1043, 0.25], ["C", "8f", 0.0575, 0.4922, 0.8694], ["C", "8f", 0.0588, 0.317, 0.8691], ["C", "8f", 0.1588, 0.0435, 0.6078], ["N", "4e", 0, 0.4215, 0.25], ["N", "4e", 0, 0.7701, 0.25], ["N", "8f", 0.1266, 0.1354, 0.5125], ["H", "8f", 0.1039, 0.4358, 0.4658], ["H", "8f", 0.1073, 0.2469, 0.9663], ["S", "8f", 0.2101, 0.0844, 0.2429]], "relaxed_in": "r²SCAN+rVV10", "starting_structure": "a measured one from the Crystallography Open Database"}, "values": {"mean_charges_e": {"Hg": 0.91, "C": 0.56, "N": -1.31, "H": 0.12, "S": 0.25}, "charges_of_unlike_sites_e": {"N1": -1.29, "N2": -1.28, "N3": -1.34}, "mean_basin_volumes_Å3": {"Hg": 20.2, "C": 9.9, "N": 16.4, "H": 6.1, "S": 27.6}}, "ground_state": {"method": "r²SCAN+rVV10", "program": "our DFT code", "energy_above_hull_meV_per_atom": 305, "magnetic_order": "none"}, "run_times": {"this_property": ["Our DFT code, r²SCAN+rVV10 single point with Bader charges (34 atoms, 96 k-points): 21 s on 16 vCPUs (AMD EPYC)."]}}